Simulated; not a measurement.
{"formula": "CaIrZnSn", "space_group": "C2/m", "property": "Mössbauer parameters", "of": {"nucleus": "193Ir"}, "method": {"name": "r²SCAN", "program": "dft", "known_error": "These runs use's own PAW data, which differ from the ground state's."}, "notes": ["Spin–orbit coupling is left out, which can move the gradients at and beside Ir and Sn. In our tests it moved some heavy elements' by next to nothing, and Bi's in Bi₂Se₃ by over half.", "The line was fitted to shifts from −2.26 to +0.26 mm/s, so one outside that range may be further off."], "values": {"sites": {"Ir": {"isomer_shift_mm_per_s": 0.33, "quadrupole_splitting_mm_per_s": 1.26, "Vzz_1e21_V_per_m2": 7.59, "asymmetry": 0.69, "Vzz_axis": "at 89° to its shortest bond (to Zn)"}}}, "structure": {"cell": {"a": 10.744, "b": 4.313, "c": 7.295, "beta": 90.58}, "sites": [["Ca", "4i", 0.0668, 0, 0.2646], ["Ir", "4i", 0.2129, 0, 0.751], ["Zn", "4i", 0.3216, 0, 0.446], ["Sn", "4i", 0.3578, 0, 0.0586]], "relaxed_in": "r²SCAN", "starting_structure": "a calculated one from the Open Quantum Materials Database"}, "ground_state": {"method": "r²SCAN", "program": "dft", "energy_above_hull_meV_per_atom": 46, "magnetic_order": "none"}, "notes_on_the_results": {"notes": ["The parameters are for atoms at rest. Velocities are for the γ ray of 73 keV. The splitting has the sign of eQVzz, for the ground level's tabulated quadrupole moment Q of +751 mb (Stone, IAEA, INDC(NDS)-0833, 2021).", "By Löwdin's projections in the DFT code, Ir's d orbitals hold 8.40 electrons, and dxy + dx²−y² − (dxz + dyz)/2 − dz² is −0.04, with z along the axis of Vzz. These counts move charge from anions to cations, so they compare only between sites with like neighbours, and to about 0.03 electron. A positive imbalance makes Vzz more positive, but uneven p orbitals, which aren't counted, often outweigh it.", "The isomer shift is against Ir metal, from the density at the nucleus by a straight line that is fitted to the measured shifts of 7 sites. So few sites make the known error itself unsure, and five of them are complex ions, which we calculated in salts of our own choice."]}, "run_times": {"this_property": ["r²SCAN single point with electric field gradients (8 atoms, 2,304 k-points): 80 s on 16 vCPUs (Intel Xeon).", "r²SCAN single point with electric field gradients on a coarser k-mesh as a check (8 atoms, 1,080 k-points): 2.2 min on 4 vCPUs (Intel Xeon).", "r²SCAN single point (8 atoms, 540 k-points): 19 s on 16 vCPUs (Intel Xeon).", "Together these used 35 vCPU-minutes."]}}